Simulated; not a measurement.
{"formula": "Rb2MoOF5", "space_group": "I4mm", "property": "effective masses", "method": {"name": "r²SCAN+U without spin–orbit coupling or phonons, as the bare bands' conductivity masses, averaged over each edge's carriers at 300 K", "program": "The DFT code and BoltzTraP2 26.3.1"}, "notes": ["A carrier's mass is the harmonic mean over directions.", "The distance to the next band is the least at one k-point, among the states within 0.1 eV of the edge.", "A density-of-states mass is that of one band with both spins which would hold as many carriers.", "The moments are held in their order, which a real crystal may have lost at 300 K. Another order, even of nearly the same energy, can halve or double a heavy mass.", "Values are capped at 50 mₑ. A heavier mass is only rough, and the interpolation's noise can make it far too light.", "These masses can depend strongly on the U, and with the same U two codes differed by a quarter in one of our tests. Real carriers in such a crystal may hop as small polarons, which are left out.", "Coordinates of k are in the reciprocal axes of the conventional cell.", "The remaining notes are on the crystal's structure and ground state.", "The gap in r²SCAN+U may be too narrow, but a U on Mo or W can also open a gap in a crystal that is really a metal.", "r²SCAN+U can choose the wrong magnetic order, or give one to a crystal that really has none.", "A U can give moments to a compound with one d electron that really has none, as it does the metal SrVO₃, and VO₂, whose ions really pair."], "caution": "Some of these results are doubtful; see the notes after them.", "structure": {"cell": {"a": 6.184, "c": 8.603}, "sites": [["Rb", "4b", 0, 0.5, 0], ["Mo", "2a", 0, 0, 0.239], ["O", "2a", 0, 0, 0.0411], ["F", "2a", 0, 0, 0.4727], ["F", "8c", 0.2234, 0.2234, 0.2637]], "relaxed_in": "r²SCAN+U (U = 2.7 eV on Mo)", "starting_structure": "a calculated one from the Alexandria database"}, "values": {"electron_mass_mₑ": 13, "electron_masses_by_direction_mₑ": {"in the ab plane": 14, "along c": 11}, "electron_density_of_states_mass_mₑ": 8.7, "effective_density_of_conduction_states_at_300_K_per_cm3": 6.4e+20, "conduction_bottom_at": "zone-boundary point k = (0.5, 0.5, 0)", "distance_to_the_next_conduction_band_of_its_spin_eV": 0.0, "distance_to_the_conduction_bottom_of_the_other_spin_eV": 0.59, "hole_mass_mₑ": 18, "hole_masses_by_direction_mₑ": {"in the ab plane": 12, "along c": "over 50"}, "hole_density_of_states_mass_mₑ": 12, "effective_density_of_valence_states_at_300_K_per_cm3": 1.1e+21, "valence_top_at": "zone-boundary point k = (0.5, 0.5, 0.5)", "distance_to_the_next_valence_band_of_its_spin_eV": 2.35, "distance_to_the_valence_top_of_the_other_spin_eV": 2.46}, "ground_state": {"method": "r²SCAN+U", "program": "dft", "energy_above_hull_meV_per_atom": 4, "magnetic_order": "ferromagnetic", "kind_of_order_is_decided_in_this_method": false}, "notes_on_the_results": {"notes": ["The valence band comes within 0.02 eV of its top at the zone-boundary point k = (0.5, 0.5, 0) too.", "Holes, whose edge lies at the zone-boundary point k = (0.5, 0.5, 0.5): 12.4 mₑ in the ab plane and 500 along c, with a harmonic mean of 18.3. Their band comes within 0.02 eV of that edge at the zone-boundary point k = (0.5, 0.5, 0), where the gap counts as direct. Their density-of-states mass, that of one band with both spins which would hold as many carriers as all their valleys do, is 12.3 mₑ. At the edge's own wavevector, the next band of its spin lies 2.48 eV lower. Among the states within 0.1 eV of the edge, that vertical distance falls to about 2.35 eV. The other spin's edge lies about 2.46 eV lower.", "The remaining notes are on the crystal's structure and ground state.", "The magnetic order is undecided, since the lowest states are too close to rank with confidence.", "The gap depends on the order: in r²SCAN+U and on the same k-points, another state, with opposed spins and no net moment, has a gap that is 0.09 eV wider."], "on_the_method": {"known_error": "We have no test on magnets or on bands as narrow as its electrons' and holes', whose masses depend strongly on the functional and the U, and whose real carriers often hop as small polarons."}}, "run_times": {"this_property": ["r²SCAN+U single point with band energies, 3 runs (9 atoms, 6×6×6 k-mesh, spin-polarised): from 10 s (bands at 7 k-points) to 15 s (bands at 40 k-points) on 4 vCPUs (AMD EPYC), summing to 35 s.", "r²SCAN+U single point with band energies, 3 runs (9 atoms, 6×6×6 k-mesh, spin-polarised): from 14 s (bands at 67 k-points) to 34 s (bands at 320 k-points) on 16 vCPUs (AMD EPYC), summing to 71 s.", "BoltzTraP2, band interpolation and Boltzmann transport (9 atoms, 3 bands, 90 irreducible k-points): 5 s on 4 vCPUs (AMD EPYC).", "Together these used 22 vCPU-minutes."]}}